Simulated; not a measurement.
{"molecule": "SnMe3F", "what": "The cross section and rate for the ionisation of fluorotrimethyltin by electrons, with its polarisability, in the gas", "formula": "C3H9FSn", "ligands": {"Me": "methyl"}, "about": "Each species is calculated as one molecule in vacuum, in its lowest form found. Molecules are chosen to fill series, and some have never been made.", "series": ["The ions of MMe3F, in the gas", "The ions of SnFX3, in the gas", "The ions of SnMe3X, in the gas", "The ions of SnMeₙF, in the gas", "The ions of SnMe₄₋ₙFₙ, in the gas"], "method": {"structure": "The lowest form found of the neutral, a singlet, from starts that the learned potential OrbMol-v2 proposed. It was relaxed in ωB97X-D3(BJ), in PySCF.", "cross_section": "The binary-encounter-Bethe (BEB) model of Kim and Rudd (Phys. Rev. A 50, 3954), a formula with no fitted constant, on the binding and kinetic energies of Hartree–Fock orbitals from PySCF 2.15.1. Those are in def2-TZVP. The level with the largest share (94%) of the orbital that ωB97X-D3(BJ)'s ion lacks is moved to ωB97M-V's vertical ionisation energy, as is any that lies above that, and the others keep Hartree–Fock's energies, which are often too deep. The rates depend strongly on those levels, so they're rougher than the peak. It's the total over all the ions that a collision gives, but leaves out excitation followed by autoionisation. Orbitals of like energies are listed together. Atoms beyond Ne have that basis uncontracted, and SBKJC core potentials, after Huo and Kim (Chem. Phys. Lett. 319, 576). Ionisation from those cores is left out.", "on_G₀W₀'s_levels": "The same sum, on ωB97X-D3(BJ)'s orbitals in that basis, with their binding energies from PySCF's G₀W₀ (density-fitted, by analytic continuation), and with no level moved. Each estimates a band of the photoelectron spectrum, without spin–orbit coupling, though beyond about 20 eV a real band often breaks up into satellites. Levels that DFT puts deeper than 40 eV only keep DFT's energies, and are marked so. A level's make-up is Löwdin's, in the free atoms' orbitals.", "dipole_and_polarisability": "ωB97M-V without its VV10 term, in PySCF, with all electrons in x2c-TZVPPall and diffuse functions. The polarisability is the electronic part alone, from the dipole in small static fields."}, "checks_against_measurements": ["On 13 measured peak cross sections of main-group molecules (etchants, CO2 and halides of Si, Ga, Ge and Sn), BEB on Hartree–Fock's levels is off by a mean of 1.54 Å² (20.6%), and it misses the limits that were set beforehand (20% in values, 50% in their differences, and 85% of those with the right sign). Its mean signed error is -9.8%, and its largest is 3.71 Å². Its differences between related molecules are 38% off, and 10 of the 11 that are clearly not zero have the right sign. On those 13, BEB on G₀W₀'s levels is off by 22.7%, and misses the limits too. On 7 more (alcohols, oxides of nitrogen and C2H2), which are too few to judge, the two are off by 12.5% and 20.6%, or 16.1% and 19.5% with a rough value for SiMe4.", "The rates, and the cross sections away from the peak, aren't checked.", "On 240 measured photoelectron bands up to 20 eV, of 50 small closed-shell molecules with no metal (matched in order), G₀W₀ is off by a mean of 0.24 eV (1.6%) and at most 1.0 eV, which passes the limit of 3% that was set beforehand. On 58 measured first bands of closed shells, many with heavy atoms, G₀W₀ is off by a mean of 0.15 eV (1.3%) and at most 0.5 eV, which passes the limit of 3% that was set beforehand. Radicals' aren't checked.", "On 16 measured polarisabilities (of hydrides, halides, three metallocenes and OsO4), ωB97M-V is off by a mean of 0.31 Å³ (3.6%), which passes the limit of 6% that was set beforehand, as do its trends. It had no case like this one, so this counts as unchecked."], "vertical_ionisation_energy_eV": {"ωB97M-V": 10.19, "PBE0-D3(BJ)": 9.94, "r²SCAN-D4": 9.72, "B2GP-PLYP-D3(BJ)": 10.13, "CCSD(T)": 10.26}, "Hartree–Fock_orbitals_[binding_eV,kinetic_eV,electrons]": [[11.1, 27.8, 4, "moved to the ionisation energy"], [14.1, 45.9, 2], [15.0, 26.2, 2], [15.0, 37.4, 4], [15.3, 32.5, 4], [15.5, 24.8, 2], [15.7, 59.8, 4], [17.6, 48.5, 2], [25.3, 32.7, 4], [25.9, 30.2, 2], [40.1, 104.1, 2], [305.4, 435.9, 6], [713.0, 1013.4, 2]], "BEB_cross_section_Å²": {"12 eV": 0.504, "15 eV": 1.33, "20 eV": 4.25, "30 eV": 8.56, "50 eV": 12.2, "70 eV": 13.1, "100 eV": 12.8, "200 eV": 10.3, "500 eV": 6.06, "1000 eV": 3.68}, "its_peak": {"eV": 76, "Å²": 13.1}, "BEB_rate_coefficient_for_Maxwellian_electrons_m³_per_s": {"kT = 2 eV": {"value": 2.6e-16, "with_the_methods'_highest_and_lowest_ionisation_energies": [2.5e-16, 3.4e-16]}, "kT = 3 eV": {"value": 2.2e-15, "with_the_methods'_highest_and_lowest_ionisation_energies": [2.1e-15, 2.6e-15]}, "kT = 5 eV": {"value": 1.5e-14, "with_the_methods'_highest_and_lowest_ionisation_energies": [1.5e-14, 1.7e-14]}, "kT = 10 eV": {"value": 8.5e-14, "with_the_methods'_highest_and_lowest_ionisation_energies": [8.4e-14, 8.9e-14]}}, "on_G₀W₀'s_levels": {"G₀W₀_levels_[binding_eV,kinetic_eV,electrons,make-up]": [[10.6, 32.7, 4, "69% C 2p"], [13.0, 59.5, 2, "58% F 2p, 26% C 2p"], [13.3, 74.3, 4, "85% F 2p"], [14.3, 26.7, 6, "58% C 2p, 37% H 1s"], [14.6, 26.1, 6, "58% C 2p, 33% H 1s"], [16.1, 35.4, 2, "35% C 2p, 28% F 2p"], [22.3, 33.6, 4, "52% C 2s, 39% H 1s"], [22.8, 30.5, 2, "51% C 2s, 36% H 1s"], [34.2, 104.5, 2, "91% F 2s"], [279.5, 435.5, 6, "99% C 1s", "DFT's"], [671.5, 1012.9, 2, "100% F 1s", "DFT's"]], "BEB_cross_section_Å²": {"12 eV": 0.318, "15 eV": 1.42, "20 eV": 4.81, "30 eV": 9.62, "50 eV": 13.5, "70 eV": 14.3, "100 eV": 14.0, "200 eV": 11.1, "500 eV": 6.54, "1000 eV": 3.97}, "its_peak": {"eV": 74, "Å²": 14.4}, "BEB_rate_coefficient_for_Maxwellian_electrons_m³_per_s": {"kT = 2 eV": 2.3e-16, "kT = 3 eV": 2.2e-15, "kT = 5 eV": 1.7e-14, "kT = 10 eV": 9.4e-14}, "agreement": "Its first level, at 10.61 eV, is 3% above ωB97M-V's vertical ionisation energy without its spin–orbit shift. Its peak is 10% above that on Hartree–Fock's levels, and its rate at kT = 3 eV is 1% above theirs."}, "in_ωB97M-V": {"dipole_moment_D": 3.24, "mean_polarisability_Å³": 11.5}, "atoms_in_ωB97X-D3(BJ)_Å": "Sn 0.000 0.000 0.000; C 1.843 -1.047 -0.030; H 1.678 -2.104 0.224; H 2.534 -0.611 0.706; H 2.309 -0.993 -1.026; C 0.179 2.102 -0.209; H 0.893 2.492 0.530; H -0.797 2.580 -0.041; H 0.533 2.368 -1.217; C -1.528 -0.877 -1.180; H -2.483 -0.365 -0.997; H -1.642 -1.938 -0.917; H -1.288 -0.803 -2.251; F -0.635 -0.228 1.824", "run_times": ["ωB97X-D3(BJ) relaxations of a neutral species, with its vibrations, and its single points in four functionals and with spin–orbit coupling, and its ions at that structure, its Hartree–Fock orbitals and its dipole in small fields, in PySCF (14 atoms): 408 s on 8 vCPUs (AMD EPYC).", "ωB97X-D3(BJ) single points of a neutral and its cation, with the neutral's Hartree–Fock orbitals and G0W0 levels, in PySCF (14 atoms): 69 s on 4 vCPUs (Intel Xeon)."]}